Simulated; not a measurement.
{"formula": "FeCo5Al4", "space_group": "P4/mmm", "property": "relaxed structure and formation energy", "method": {"name": "r²SCAN", "program": "dft", "known_error": "On magnetic metals in our tests, it missed measured formation enthalpies by 0.08 eV per atom and volumes by 2% on average. Its competing phases and elements may have used one too. Put on one zero, their energies agreed within 0.13 meV per atom in nine of ten, but about one magnetic run in fifty ended in another state."}, "notes": ["A learned potential took the relaxation's first steps, and DFT finished it. No distortion of lower symmetry was looked for, except any that an order of spins or orbitals brings, so the crystal may be unstable against one.", "The hull is built from a list of measured and predicted phases of these elements, in the same method. Most of those were relaxed by a learned potential and then loosely by DFT, which in a few left the potential's cell as it was.", "In our tests the cohesive energies of 22 transition metals missed by 0.4 eV per atom on average, and a compound carries its elements' errors in proportion.", "The states at the Fermi level are averaged over about 0.1 eV.", "A label such as Co1 counts that element's sites, in the structure's order.", "The formation energy is relative to ferromagnetic bcc Fe, ferromagnetic fcc Co (lower in r²SCAN than its usual form) and fcc Al.", "Our list of phases has no other structure of this formula, so none was compared.", "r²SCAN puts the magnetic metals Cr, Fe and Co too low in energy beside many of their compounds, so one that has been made can seem unstable, most of all where that element is among its competing phases. In our tests, the formation energies of CoSb, Co₂P, Zr₂Co, HfCo₂, FeGe, FeSi and Cr₃Si lay about 0.1 to 0.2 eV per atom above measured ones, but those of Pt's alloys with Cr or Fe (CrPt₃, FePt, FePt₃ and Fe₃Pt) lay about as far below.", "r²SCAN can give a metal moments that are too large, or that the real one lacks, and can choose the wrong order."], "structure": {"cell": {"a": 2.829, "c": 14.227}, "sites": [["Fe", "1a", 0, 0, 0], ["Co", "1d", 0.5, 0.5, 0.5], ["Co", "2h", 0.5, 0.5, 0.0969], ["Co", "2h", 0.5, 0.5, 0.301], ["Al", "2g", 0, 0, 0.1998], ["Al", "2g", 0, 0, 0.4007]], "relaxed_in": "r²SCAN", "before_relaxation": {"source": "a calculated one from the Alexandria database", "space_group": "P4/mmm", "cell": {"a": 2.852, "c": 14.277}, "sites": [["Fe", "1a", 0, 0, 0], ["Co", "1d", 0.5, 0.5, 0.5], ["Co", "2h", 0.5, 0.5, 0.0965], ["Co", "2h", 0.5, 0.5, 0.2998], ["Al", "2g", 0, 0, 0.199], ["Al", "2g", 0, 0, 0.3997]]}}, "values": {"formation_energy_eV_per_atom": -0.464, "energy_above_hull_meV_per_atom": 16, "cohesive_energy_eV_per_atom": 4.73, "band_gap_eV": 0.0, "states_at_fermi_level_per_eV_per_atom": 0.22, "unenhanced_sommerfeld_coefficient_mJ_per_K2_per_mol_of_atoms": 0.52, "density_g_per_cm3": 6.69, "volume_Å3_per_atom": 11.38, "magnetic_order": "ferromagnetic", "kind_of_order_is_decided_in_this_method": true, "net_moment_μB_per_formula_unit": 5.58, "dimensions_of_bonding": 3, "is_polar": false, "nearest_neighbours_Å": {"Fe–Co": 2.43, "Co–Al": 2.45}, "neighbours": {"Fe": "8 Co at 2.43 Å, 4 Fe at 2.83 Å and 2 Al at 2.84 Å", "Co1": "8 Al at 2.45 Å and 6 Co at 2.83 Å", "Co2": "4 Fe at 2.43 Å, 4 Al at 2.48 Å and 6 Co (1 at 2.76, 4 at 2.83 and 1 at 2.90 Å)", "Co3": "8 Al (4 at 2.45 and 4 at 2.46 Å) and 6 Co (5 at 2.83 and 1 at 2.90 Å)", "Al1": "8 Co (4 at 2.46 and 4 at 2.48 Å), 5 Al (4 at 2.83 and 1 at 2.86 Å) and 1 Fe at 2.84 Å", "Al2": "8 Co at 2.45 Å and 6 Al (5 at 2.83 and 1 at 2.86 Å)"}, "lowest_mixture_of_other_formulas": [{"formula": "CoAl", "space_group": "Pm-3m", "share_of_atoms": 0.6, "formation_energy_eV_per_atom": -0.537, "structure_is_from": "the Materials Project"}, {"formula": "Co2FeAl", "space_group": "Fm-3m", "share_of_atoms": 0.4, "formation_energy_eV_per_atom": -0.393, "structure_is_from": "the Materials Project"}], "energy_above_that_mixture_meV_per_atom": 16}, "notes_on_the_results": {"notes": ["The relaxed crystal is itself among the listed phases, one from Alexandria.", "Its electrons could fill whole bands, but these overlap the next by at least 1.95 eV."]}, "run_times": {"relaxation_and_ground_state": ["The learned potential PET-OMat, first guess at the structure, which DFT may not use (10 atoms): 7 s on 4 vCPUs (Intel Xeon).", "r²SCAN single point, 5 runs (10 atoms): from 7 s (392 k-points, light settings) to 13 s (400 k-points, spin-polarised, light settings) on 4 vCPUs (AMD EPYC), summing to 53 s.", "r²SCAN single point, 5 runs (spin-polarised): from 8 s (20 atoms, 196 k-points, light settings) to 25 s (40 atoms, 128 k-points, light settings) on 16 vCPUs (AMD EPYC), summing to 75 s.", "r²SCAN relaxation, 4 runs (spin-polarised): from 10 s (10 atoms, 324 k-points, 5 steps) to 59 s (20 atoms, 420 k-points, 7 steps) on 16 vCPUs (AMD EPYC), summing to 2.0 min.", "r²SCAN single point, 4 runs (10 atoms, 392 k-points, spin-polarised, light settings): 3.7 to 6.1 min each on 4 vCPUs (AMD EPYC), summing to 19 min.", "r²SCAN single point, 4 runs (20 atoms, spin-polarised, light settings): from 24 s to 2.4 min (both of those: 200 k-points) on 16 vCPUs (AMD EPYC), summing to 5.4 min.", "r²SCAN single point with band energies (10 atoms, 864 k-points, bands at 198 k-points, spin-polarised): 14 s on 16 vCPUs (AMD EPYC).", "Together these used 3.7 vCPU-hours."]}}